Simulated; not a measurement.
{"formula": "TlPaNpO6", "space_group": "Imma", "property": "magnetic ground state among collinear orders", "method": {"name": "r²SCAN", "program": "dft", "known_error": "On compounds of Ce, Yb and the actinides in our tests, it told rightly whether a magnet has a net moment or is an antiferromagnet in 29 of 41, and gave moments to 30 of 43 that have no magnetic order."}, "notes": ["The moments are spins alone, and a site's is that within a sphere whose radius is about 0.4 of its atom's shortest bond.", "A label such as O3 counts that element's sites, in the structure's order.", "The values with spin–orbit coupling rest on a further run, with no atom moved and the spins started along c. All the others leave it out. A small change in an actinide's spin doesn't show that the coupling matters little.", "Few compounds of Pa have been made, so a missing competing phase is likelier than usual.", "A partly filled 5f shell has several states in r²SCAN, and a calculation can end in one that is up to 0.1 eV per atom above the lowest, with another gap and another ranking of the magnetic orders.", "The moments on neptunium are the spins alone, without the orbital moment, which opposes the spin and is usually as large or larger. The real moments on neptunium, and their order, may be quite different, or they may vanish.", "r²SCAN puts the filled 5f levels of neptunium too high and the empty ones too low, so the real gap may be much wider than r²SCAN's, as it was by 1.5 to 2 eV in our tests of three dioxides.", "With spin–orbit coupling a gap in r²SCAN is usually too narrow, so it needn't be nearer the real one than the gap without."], "caution": "Some of these results are doubtful; see the notes after them.", "structure": {"cell": {"a": 7.904, "b": 7.923, "c": 11.296}, "sites": [["Tl", "4e", 0, 0.25, 0.6932], ["Pa", "4a", 0, 0, 0], ["Np", "4c", 0.25, 0.25, 0.25], ["O", "4e", 0, 0.25, 0.3072], ["O", "4e", 0, 0.25, 0.9225], ["O", "16j", 0.192, 0.0651, 0.1298]], "relaxed_in": "r²SCAN", "starting_structure": "a calculated one from the Alexandria database"}, "values": {"magnetic_order": "antiferromagnetic", "kind_of_order_is_decided_in_this_method": true, "net_moment_μB_per_formula_unit": 0.0, "site_moments_μB": {"Np": [1.03, -1.03], "O3": [0.04, -0.04]}, "with_spin_orbit": {"sizes_of_spin_moments_μB": {"Np": 0.95}}, "without_it_on_the_same_k_points": {"sizes_of_spin_moments_μB": {"Np": 1.03}}, "list_of_orders": [{"order": "the ground state's order (spins opposed in all of the Np–Np pairs at 3.95 Å and none at 6.90 Å)", "energy_meV_per_magnetic_atom": -7.5}, {"order": "spins opposed in all of the Np–Np pairs at 3.95 Å and half at 6.90 Å", "energy_meV_per_magnetic_atom": -7.4}, {"order": "spins opposed in all of the Np–Np pairs at 3.95 Å and all at 6.90 Å", "energy_meV_per_magnetic_atom": -7.2}, {"order": "spins opposed in half of the Np–Np pairs at 3.95 Å and half at 6.90 Å", "energy_meV_per_magnetic_atom": -3.6}, {"order": "parallel spins", "energy_meV_per_magnetic_atom": 0}]}, "ground_state": {"method": "r²SCAN", "program": "dft", "energy_above_hull_meV_per_atom": 81}, "notes_on_the_results": {"notes": ["By their coarse meshes of k-points, the list's energies can be several meV off.", "Spins are opposed in all of the Np–Np pairs at 3.95 Å. The spins form alternating (100) layers, 4.0 Å apart. The pairs that O bridges at over 140° are Np–O–Np at 3.95 Å (144°), all opposed.", "This is the lowest state found from eight collinear starts. The list's distances and energies, per Np, are from rougher runs with fewer k-points, on the structure relaxed from parallel spins. With the two compared states relaxed and with the full k-points, this state lies 7.5 meV per Np below parallel spins. The list leaves out further states, from −0.2 up.", "The ground state's band edges weren't searched for again with spin–orbit coupling, so its gap with that may be too wide."]}}